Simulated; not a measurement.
{"formula": "Sr3Ti2O7", "space_group": "I4/mmm", "property": "point defect", "of": {"defect": "interstitial H"}, "method": {"name": "DD-RSH-CAM supercell at one k-point, with the atoms relaxed from where r²SCAN left them after a search in PBEsol, and corrected for its size, with r²SCAN's changes of energy in a larger supercell of 240 atoms", "program": "VASP 6.6.1, with our DFT code for the band gap and the permittivities, and pydefect 0.10.1 for the correction", "known_error": "Hydrogen's levels were 0.13 eV from measured ones on average in eight semiconductors, though in wide gaps it came out deep where a shallow state is also seen; those tests had no larger supercell and no relaxation in the hybrid."}, "notes": ["Charges from +1 to −1 were calculated, in a supercell of 108 atoms whose images lie 11.7 Å apart. There, at one mean-value k-point, away from Γ, VASP relaxed 17 defect structures with PBEsol, and then, with r²SCAN, the best at each charge that the defect held. A relaxation stops, often at its first step in the second functional, once it is predicted to gain under 4 meV more in the first or 8 meV in the second, and that gain is counted. One that runs out of steps may have up to 50 meV left. The size correction (after Kumagai and Oba) uses a static permittivity of 28 to 183 by axis.", "Only its likeliest places were calculated, so a lower one may have been missed. Only the nearest neighbours are listed, so longer bonds may be left out.", "The remaining notes are on the crystal's structure and ground state.", "The gap in r²SCAN is typically 20 to 30% too narrow, by our tests."], "structure": {"cell": {"a": 3.902, "c": 20.343}, "sites": [["Sr", "2a", 0, 0, 0], ["Sr", "4e", 0, 0, 0.1843], ["Ti", "4e", 0, 0, 0.4024], ["O", "2b", 0, 0, 0.5], ["O", "4e", 0, 0, 0.3064], ["O", "8g", 0, 0.5, 0.0961]], "relaxed_in": "r²SCAN", "starting_structure": "a measured one from the Crystallography Open Database"}, "values": {"host_band_gap_eV": 4.66, "stable_charges": [1, -1], "transition_levels": [{"charges": "+1/-1", "above_valence_band_eV": 4.06, "below_conduction_band_eV": 0.6}]}, "ground_state": {"method": "r²SCAN", "program": "our DFT code", "energy_above_hull_meV_per_atom": 0, "magnetic_order": "none"}, "notes_on_the_results": {"notes": ["VASP then relaxed the perfect cell and three of the defect's structures in DD-RSH-CAM, on the same lattice. The perfect cell's atoms moved by up to 0.03 Å, which gained 0.15 eV, and the defect's structures were given the same moves beforehand. The valence-band top is the perfect cell's highest level, moved by r²SCAN's step from its k-point to the true top. The gap of 4.66 eV is DD-RSH-CAM's by our DFT code on r²SCAN's structure, plus the 0.04 eV by which relaxing widened it at the cell's k-point. DD-RSH-CAM's share of exact exchange falls from 100% at short range to 20% at long range, which is the inverse of the crystal's electronic permittivity, and is half way between at 0.3 Å. Where a band edge is made of d levels whose shell isn't full, DD-RSH-CAM's gap can be far too wide: by 1 to 3 eV in the monoxides from MnO to NiO (Liu et al., 2020, J. Phys.: Condens. Matter 32, 015502). In our tests it is 0.7 eV too wide in TiO₂, whose shell is empty, and in LiCoO₂, whose cobalt has no moment, it is 6.5 eV where HSE06 gives 4.2.", "With r²SCAN, VASP also relaxed the states that are stable or nearly so in a larger supercell, of 240 atoms whose images lie 15.3 Å apart, and corrected them likewise. That changed their energies by 0.00 eV at +1, −0.01 eV at 0 and −0.04 eV at −1. DD-RSH-CAM wasn't run in that cell, and its energies at those charges are given the same changes.", "As the Fermi level rises through the gap, the defect's charge goes from +1 to −1. (+1/−1) lies 4.06 eV above the valence-band top and 0.60 eV below the conduction-band bottom. It takes more than one electron at once (negative U), and there the charge 0 lies 0.60 eV higher by a hydrogen-like estimate.", "Counting from the valence-band top, the study from r²SCAN's energies, in HSE06's gap of 3.4 eV, has (+1/−1) at 3.27 eV. That puts (+1/−1) 0.16 eV below HSE06's conduction-band bottom.", "At a charge of +1, it has 1 O at 0.96 Å. At a charge of −1, it has 4 Sr at 2.32 Å and 4 O at 2.56 Å.", "The defect's own relaxation in DD-RSH-CAM gained 0.03 eV at +1, 0.01 eV at 0 and 0.02 eV at −1.", "From H₂ gas at 1000 K and 1 bar, whatever else that would form, H⁺ costs −2.48 eV with the Fermi level at the valence-band top."]}, "run_times": {"this_property": ["Our DFT code, r²SCAN DFPT permittivity and Born charges with their ground state (12 atoms, 100 k-points, further k-points of its own for the field's response): 11 s on 16 vCPUs (AMD EPYC).", "Our DFT code, RPA@r²SCAN dielectric matrix at one q-point with its ground state (12 atoms, 9 k-points, 646 empty bands, 150 eV screening cutoff): 6 s on 16 vCPUs (AMD EPYC).", "Our DFT code, DD-RSH-CAM single point (12 atoms, 64 k-points): 10 min on 16 vCPUs (Intel Xeon).", "Our DFT code, DD-RSH-CAM's screened stand-in single point with band energies (12 atoms, 64 k-points, bands at 4 k-points): 22 min on 16 vCPUs (Intel Xeon).", "Our DFT code, r²SCAN single point (12 atoms, 64 k-points): 7 s on 4 vCPUs (AMD EPYC).", "Our DFT code, HSE06 single point with band energies (12 atoms, 64 k-points, bands at 4 k-points): 12 min on 16 vCPUs (AMD EPYC).", "Our DFT code, r²SCAN single point with band energies (12 atoms, 144 k-points, bands at 4 k-points): 9 s on 4 vCPUs (AMD EPYC).", "Our DFT code, r²SCAN DFPT Γ-point phonons, permittivity and Born charges with their ground state (12 atoms, 100 k-points, further k-points of its own for the field's response): 16 s on 16 vCPUs (AMD EPYC).", "pydefect, finite-size charge corrections, 22 runs: 2 to 4 s each on 4 vCPUs, summing to 64 s.", "Its runs, timed or not, include those on the perfect crystal, and the semilocal search for the defect's structures."]}}